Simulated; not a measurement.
{"material": "ZrO2 with Mn on 9.38% of the cation sites and compensating vacancies on 4.69% of the O sites, stress-free", "wanted": "its permittivity, stiffness and piezoelectric constants", "series": ["ZrO2 with 3 X on cation sites and 3 anion vacancies, in a cell of 32 formula units, stress-free: the element X changes", "Fluorite oxides with 3 Mn on cation sites and 3 anion vacancies, in a cell of 32 formula units, stress-free: the host changes", "ZrO2 with n Mn on cation sites and n anion vacancies, in a cell of 32 formula units, stress-free: the number n changes"], "method": "Plane-wave PAW DFT in our DFT code, at 0 K, in a neutral periodic cell of 32 formula units, Zr29Mn3O61, with a smooth cutoff centred at 570 eV (510 in HSE06). Structures were searched with the learned potential PET-MAD, and relaxed on the forces of r²SCAN+rVV10. The cations are in one fixed quasi-random arrangement. Vacancies and guest anions are on the lowest sites that a search of each stress-free phase found. The search for the tetragonal phase leans against forms in which Hf and Zr lose their eighth bond, so such a form can lie lower. The cell's edges are relaxed and its angles held, but for the monoclinic one. The moments of Mn start high and parallel, and there is no Hubbard U. Values in r²SCAN, PBEsol, LDA and HSE06 are each relaxed again in that functional, on its own lattice. Gaps are between the last filled and the first empty level on four k-points that include Γ, after a search for lower electronic states. Optical permittivities and Born charges are by perturbation theory, on k-points that our DFT code refines. The ions' harmonic response, the stiffness and the Berry phases are by finite differences on the k-point (¼, ¼, ¼), and in HSE06 on those four points.", "definitions": "Permittivities are relative and at fixed strain, stiffnesses are at fixed field, and piezoelectric constants are the proper ones. All are those of one domain, with no part from moving walls, hopping defects or a change of phase. Axes 1, 2 and 3 are x, y and z, which lie along or near each cell's a, b and c. In the polar phase a is the long axis, and c points along the polarisation as counted from the fluorite structure. The tetragonal phase has a cell like the fluorite's, and its fourfold axis is that of its largest shift, which is usually a. d33f is along c, with the plane across it clamped. A mean is a third of the trace. The effective polar frequency is that at which one vibration with all the Born charges' strength would give the ions' part of the permittivity. The shifts are means along axis 3, for a field or a strain along it, and linearity is tested only there. Coordinations are Hoppe's effective ones.", "known_errors": ["Mean errors of r²SCAN+rVV10 against measurements at room temperature, with marks that were set beforehand: monoclinic and polar fluorites' static permittivity, 17% on 4 values (mark 25%); bulk yttria-stabilised zirconia's static permittivity, 21% on 4 values (mark 20%) and 44% on 1 change with doping, which misses; doped tetragonal and cubic films' static permittivity, 41% on 6 values (mark 25%), which misses; yttria-stabilised zirconia's optical permittivity, 9% on 1 value (mark 10%).", "For HfO2 and its alloys alone, the sizes were off by these amounts: static permittivity −31 to +145% (8 values).", "For ZrO2 and its alloys alone, the sizes were off by these amounts: static permittivity −11 to +27% (6 values); optical permittivity +9% (1 value).", "Laboratories differ by up to about half on these permittivities. Stiffnesses, piezoelectric constants, strained films and uncompensated vacancies weren't checked against measurements.", "Against denser k-meshes, in one or two doped cells, the semilocal permittivities, stiffnesses and e33 moved by 0.2% at most, and the shears' e by under 2%, but the one k-point splits tetragonal HfO2's two equal principal values by up to 6%.", "In 16 polar cells VASP, along our DFT code's patterns of shifts, differed on average by 2.9% in the ions' part of ε33, 3.7% in e33 and 0.6% in C33.", "In 3 doped hafnias, the standard deviation between two or three quasi-random arrangements was 0 to 2% in the monoclinic phase's mean static permittivity, 1 to 5% in the polar one's, 18 to 39% in the tetragonal one's and 7 to 43% in e33.", "In 5 doped zirconias, the standard deviation between two or three quasi-random arrangements was 0 to 1% in the monoclinic phase's mean static permittivity, 1 to 10% in the polar one's, 2 to 7% in the tetragonal one's and 3 to 32% in e33."], "doubts": ["Some of these results are doubtful; see the notes after them."], "phases": {"polar orthorhombic (Pca2₁)": {"mean_static_permittivity": {"r²SCAN+rVV10": 27.0, "r²SCAN": 27.2, "PBEsol": 28.0, "LDA": 28.6, "HSE06": 25.9}, "static_permittivity_11_22_33": {"r²SCAN+rVV10": [22.0, 25.9, 33.0], "r²SCAN": [22.2, 26.6, 32.7], "PBEsol": [23.2, 27.8, 33.1], "LDA": [22.5, 26.8, 36.3], "HSE06": [21.3, 25.5, 30.8]}, "mean_optical_permittivity": {"r²SCAN+rVV10": 5.01, "r²SCAN": 4.98, "PBEsol": 5.57, "LDA": 5.64, "HSE06": 4.58}, "e33_C_per_m2": {"r²SCAN+rVV10": -0.62, "r²SCAN": -0.57, "PBEsol": -0.7, "LDA": -0.61, "HSE06": -0.52}, "e31_C_per_m2": {"r²SCAN+rVV10": -0.06, "r²SCAN": -0.52, "PBEsol": -0.27, "LDA": 0.82, "HSE06": -0.6}, "e32_C_per_m2": {"r²SCAN+rVV10": -1.05, "r²SCAN": -1.07, "PBEsol": -1.03, "LDA": -0.94, "HSE06": -0.97}, "e15_C_per_m2": {"r²SCAN+rVV10": 0.21, "r²SCAN": 0.12, "PBEsol": 0.15, "LDA": 0.33, "HSE06": 0.11}, "e24_C_per_m2": {"r²SCAN+rVV10": 0.85, "r²SCAN": 0.8, "PBEsol": 0.82, "LDA": 0.99, "HSE06": 0.74}, "d33_pm_per_V": {"r²SCAN+rVV10": -1.0, "r²SCAN": -0.5, "PBEsol": -1.2, "LDA": -1.7, "HSE06": -0.4}, "d31_pm_per_V": {"r²SCAN+rVV10": 2.0, "r²SCAN": -0.1, "PBEsol": 1.2, "LDA": 6.6, "HSE06": -0.7}, "d32_pm_per_V": {"r²SCAN+rVV10": -3.1, "r²SCAN": -2.6, "PBEsol": -2.8, "LDA": -3.9, "HSE06": -2.2}, "d15_pm_per_V": {"r²SCAN+rVV10": 3.6, "r²SCAN": 2.1, "PBEsol": 2.7, "LDA": 5.8, "HSE06": 2.0}, "d24_pm_per_V": {"r²SCAN+rVV10": 14.4, "r²SCAN": 13.5, "PBEsol": 15.0, "LDA": 19.7, "HSE06": 11.8}, "d33f_pm_per_V": {"r²SCAN+rVV10": -1.55, "r²SCAN": -1.47, "PBEsol": -1.88, "LDA": -1.29, "HSE06": -1.28}, "C11_C22_C33_GPa": {"r²SCAN+rVV10": [305, 361, 348], "r²SCAN": [296, 356, 348], "PBEsol": [295, 343, 334], "LDA": [307, 366, 349], "HSE06": [296, 367, 359]}, "C23_C13_C12_GPa": {"r²SCAN+rVV10": [123, 96, 127], "r²SCAN": [121, 92, 120], "PBEsol": [120, 96, 124], "LDA": [128, 104, 137], "HSE06": [122, 89, 118]}, "C44_C55_C66_GPa": {"r²SCAN+rVV10": [62, 68, 83], "r²SCAN": [62, 64, 80], "PBEsol": [57, 64, 78], "LDA": [56, 68, 82], "HSE06": [65, 64, 81]}, "Hill_bulk_and_shear_moduli_GPa": {"r²SCAN+rVV10": [186, 84], "r²SCAN": [182, 82], "PBEsol": [180, 79], "LDA": [190, 80], "HSE06": [182, 84]}, "gap_eV": {"r²SCAN+rVV10": 1.86, "r²SCAN": 1.98, "PBEsol": 1.21, "LDA": 0.87, "HSE06": 3.64}, "lattice_constants_A": {"r²SCAN+rVV10": [5.219, 5.086, 5.092], "r²SCAN": [5.238, 5.096, 5.106], "PBEsol": [5.209, 5.071, 5.08], "LDA": [5.157, 5.036, 5.039], "HSE06": [5.224, 5.084, 5.094]}, "what_explains_them_in_r²SCAN+rVV10": {"volume_per_cation_site_A3": 33.79, "density_g_per_cm3": 5.814, "by_element": {"Mn": {"coordination": 5.2, "bond_A": 2.137, "bader_charge_e": 1.51, "mean_born_charge_e": 2.45, "shift_against_O_pm_per_MV_per_cm": 1.17, "shift_against_O_pm_per_percent_of_strain": -0.3}, "Zr": {"coordination": 6.5, "bond_A": 2.137, "bader_charge_e": 2.68, "mean_born_charge_e": 5.32, "shift_against_O_pm_per_MV_per_cm": 1.24, "shift_against_O_pm_per_percent_of_strain": -0.61}, "O": {"coordination": 3.4, "bond_A": 2.138, "bader_charge_e": -1.35, "mean_born_charge_e": -2.65}}, "largest_shear_stress_that_the_held_shape_leaves_GPa": 1.4, "anions'_mean_polar_shift_A": 0.229, "moment_muB": 15.0, "vacancies'_and_guest_anions'_sites": [{"what": "anion vacancy", "bonded_sites": ["Mn", "Zr", "Zr"], "nearest_dopant_A": 2.2, "nearest_vacancy_A": 3.0}, {"what": "anion vacancy", "bonded_sites": ["Mn", "Mn", "Zr", "Zr"], "nearest_dopant_A": 2.1, "nearest_vacancy_A": 4.8}, {"what": "anion vacancy", "bonded_sites": ["Mn", "Zr", "Zr"], "nearest_dopant_A": 2.0, "nearest_vacancy_A": 3.0}], "effective_polar_frequency_per_cm": 282, "ions'_part_of_the_permittivity_33": {"linear": 28.1, "between fields of ±1 MV/cm": 28.4}, "with_the_ions_clamped": {"e33_C_per_m2": 0.53, "C33_GPa": 415}, "ions'_part_of_e33_C_per_m2": {"linear": -1.14, "between strains of ±0.5%": -1.15}}}, "tetragonal (P4₂/nmc)": {"mean_static_permittivity": {"r²SCAN+rVV10": 40.7, "r²SCAN": 42.5, "PBEsol": 44.3, "LDA": 40.5, "HSE06": 39.7}, "static_permittivity's_principal_values": {"r²SCAN+rVV10": [22.9, 45.9, 53.3], "r²SCAN": [23.3, 46.0, 58.0], "PBEsol": [24.6, 47.5, 60.8], "LDA": [23.8, 43.0, 54.7], "HSE06": [23.5, 43.6, 51.9]}, "mean_optical_permittivity": {"r²SCAN+rVV10": 5.06, "r²SCAN": 5.03, "PBEsol": 5.62, "LDA": 5.68, "HSE06": 4.64}, "Hill_bulk_and_shear_moduli_GPa": {"r²SCAN+rVV10": [192, 72]}, "gap_eV": {"r²SCAN+rVV10": 2.07, "r²SCAN": 2.14, "PBEsol": 1.18, "LDA": 0.9, "HSE06": 3.9}, "lattice_constants_A": {"r²SCAN+rVV10": [5.083, 5.144, 5.081], "r²SCAN": [5.096, 5.163, 5.093], "PBEsol": [5.071, 5.128, 5.068], "LDA": [5.028, 5.074, 5.027], "HSE06": [5.082, 5.142, 5.079]}, "share_of_Hf_and_Zr_with_eight_bonds_of_those_that_vacancies_allow": {"r²SCAN+rVV10": 0.94, "r²SCAN": 0.88, "PBEsol": 0.94, "LDA": 0.94, "HSE06": 0.88}, "what_explains_them_in_r²SCAN+rVV10": {"volume_per_cation_site_A3": 33.22, "density_g_per_cm3": 5.915, "by_element": {"Mn": {"coordination": 5.6, "bond_A": 2.173, "bader_charge_e": 1.53, "mean_born_charge_e": 2.52, "shift_against_O_pm_per_MV_per_cm": 1.8}, "Zr": {"coordination": 6.7, "bond_A": 2.153, "bader_charge_e": 2.69, "mean_born_charge_e": 5.38, "shift_against_O_pm_per_MV_per_cm": 1.71}, "O": {"coordination": 3.5, "bond_A": 2.155, "bader_charge_e": -1.35, "mean_born_charge_e": -2.68}}, "largest_shear_stress_that_the_held_shape_leaves_GPa": 0.6, "anions'_mean_tetragonal_shift_along_a_b_c_A": [0.03, 0.2, 0.02], "moment_muB": 15.0, "vacancies'_and_guest_anions'_sites": [{"what": "anion vacancy", "bonded_sites": ["Mn", "Mn", "Zr", "Zr"], "nearest_dopant_A": 2.1, "nearest_vacancy_A": 3.3}, {"what": "anion vacancy", "bonded_sites": ["Mn", "Zr", "Zr", "Zr"], "nearest_dopant_A": 2.1, "nearest_vacancy_A": 3.3}, {"what": "anion vacancy", "bonded_sites": ["Mn", "Zr", "Zr", "Zr"], "nearest_dopant_A": 2.1, "nearest_vacancy_A": 3.3}], "effective_polar_frequency_per_cm": 224, "ions'_part_of_the_permittivity_33": {"linear": 41.2, "between fields of ±1 MV/cm": 42.4}}}, "monoclinic (P2₁/c)": {"mean_static_permittivity": {"r²SCAN+rVV10": 18.9, "r²SCAN": 19.3, "PBEsol": 20.0, "LDA": 18.9, "HSE06": 18.5}, "static_permittivity's_principal_values": {"r²SCAN+rVV10": [16.4, 19.5, 20.7], "r²SCAN": [16.8, 20.0, 21.1], "PBEsol": [17.3, 20.7, 21.8], "LDA": [16.5, 19.6, 20.7], "HSE06": [16.3, 19.1, 20.2]}, "mean_optical_permittivity": {"r²SCAN+rVV10": 4.82, "r²SCAN": 4.78, "PBEsol": 5.34, "LDA": 5.41, "HSE06": 4.4}, "Hill_bulk_and_shear_moduli_GPa": {"r²SCAN+rVV10": [188, 81]}, "gap_eV": {"r²SCAN+rVV10": 1.67, "r²SCAN": 1.79, "PBEsol": 0.99, "LDA": 0.58, "HSE06": 3.39}, "lattice_constants_A": {"r²SCAN+rVV10": [5.312, 5.157, 5.187], "r²SCAN": [5.331, 5.173, 5.195], "PBEsol": [5.303, 5.147, 5.176], "LDA": [5.257, 5.106, 5.138], "HSE06": [5.317, 5.168, 5.179]}, "what_explains_them_in_r²SCAN+rVV10": {"angles_deg": [90.0, 90.0, 99.3], "volume_per_cation_site_A3": 35.05, "density_g_per_cm3": 5.605, "by_element": {"Mn": {"coordination": 5.3, "bond_A": 2.14, "bader_charge_e": 1.52, "mean_born_charge_e": 2.42, "shift_against_O_pm_per_MV_per_cm": 0.71}, "Zr": {"coordination": 6.5, "bond_A": 2.132, "bader_charge_e": 2.67, "mean_born_charge_e": 5.22, "shift_against_O_pm_per_MV_per_cm": 0.56}, "O": {"coordination": 3.4, "bond_A": 2.134, "bader_charge_e": -1.34, "mean_born_charge_e": -2.6}}, "largest_shear_stress_that_the_held_shape_leaves_GPa": 0.6, "moment_muB": 15.0, "vacancies'_and_guest_anions'_sites": [{"what": "anion vacancy", "bonded_sites": ["Mn", "Zr", "Zr"], "nearest_dopant_A": 2.1, "nearest_vacancy_A": 2.8}, {"what": "anion vacancy", "bonded_sites": ["Mn", "Zr", "Zr"], "nearest_dopant_A": 2.0, "nearest_vacancy_A": 2.8}, {"what": "anion vacancy", "bonded_sites": ["Mn", "Zr", "Zr"], "nearest_dopant_A": 2.1, "nearest_vacancy_A": 6.2}], "effective_polar_frequency_per_cm": 344, "ions'_part_of_the_permittivity_33": {"linear": 14.6, "between fields of ±1 MV/cm": 14.6}}}}, "changes": {"from": "ZrO2, stress-free", "the polar phase's mean static permittivity": {"r²SCAN+rVV10": 2.0, "r²SCAN": 1.4, "PBEsol": 1.6, "LDA": 4.1, "HSE06": 1.1, "methods_agree_on_the_sign": "yes"}, "the polar phase's e33, in C/m²": {"r²SCAN+rVV10": 1.04, "r²SCAN": 0.91, "PBEsol": 0.86, "LDA": 1.17, "HSE06": 0.89, "methods_agree_on_the_sign": "yes"}, "the polar phase's d33 with its plane clamped, in pm/V": {"r²SCAN+rVV10": 2.88, "r²SCAN": 2.43, "PBEsol": 2.41, "LDA": 3.47, "HSE06": 2.28, "methods_agree_on_the_sign": "yes"}, "the tetragonal phase's mean static permittivity": {"r²SCAN+rVV10": -8.0, "r²SCAN": -14.3, "PBEsol": -7.2, "LDA": 0.3, "HSE06": -12.6, "methods_agree_on_the_sign": "too close to tell"}, "the monoclinic phase's mean static permittivity": {"r²SCAN+rVV10": -0.9, "r²SCAN": -0.8, "PBEsol": -0.6, "LDA": -0.6, "HSE06": -0.7, "methods_agree_on_the_sign": "yes"}}, "r²SCAN+rVV10_structure_of_the_polar_phase": {"cell_A": [[10.439, 0.0, 0.0], [0.0, 10.171, 0.0], [0.0, 0.0, 10.184]], "fractional_positions": {"Mn": "0.9839 0.9754 0.0107; 0.7679 0.5058 0.7451; 0.4802 0.5045 0.4857", "Zr": "0.9863 0.9883 0.5140; 0.0106 0.7570 0.7572; 0.0155 0.7593 0.2533; 0.9830 0.4862 0.9971; 0.9812 0.5016 0.5005; 0.0192 0.2735 0.7372; 0.0043 0.2640 0.2623; 0.7490 0.9817 0.7525; 0.7672 0.9850 0.2470; 0.7335 0.7538 0.9964; 0.7300 0.7555 0.4994; 0.7615 0.4959 0.2537; 0.7404 0.2551 0.0056; 0.7615 0.2332 0.4853; 0.4835 0.9931 0.0055; 0.4821 0.9959 0.5015; 0.5131 0.7520 0.7442; 0.5139 0.7589 0.2503; 0.4912 0.4916 0.9981; 0.5123 0.2536 0.7519; 0.5160 0.2665 0.2591; 0.2567 0.9912 0.7593; 0.2613 0.9902 0.2543; 0.2325 0.7573 0.0002; 0.2349 0.7594 0.5050; 0.2719 0.4990 0.7455; 0.2625 0.4943 0.2415; 0.2496 0.2599 0.9862; 0.2436 0.2614 0.4965", "O": "0.8616 0.8758 0.8762; 0.8776 0.8540 0.6273; 0.8688 0.8667 0.3782; 0.8770 0.8435 0.1301; 0.9327 0.5901 0.8289; 0.8132 0.5910 0.5600; 0.9300 0.5949 0.3215; 0.8137 0.5862 0.0669; 0.8889 0.3185 0.8845; 0.8770 0.3623 0.6215; 0.8679 0.3645 0.3742; 0.8834 0.3640 0.1316; 0.8488 0.1062 0.6282; 0.9054 0.1168 0.3725; 0.8595 0.1083 0.0991; 0.6011 0.8932 0.8740; 0.6295 0.9012 0.6203; 0.6144 0.8983 0.3730; 0.6355 0.8969 0.1214; 0.6842 0.6715 0.8161; 0.5659 0.6667 0.5681; 0.6832 0.6663 0.3158; 0.5656 0.6616 0.0692; 0.6209 0.3875 0.8613; 0.6247 0.3875 0.3910; 0.6351 0.3936 0.1261; 0.6833 0.1433 0.8450; 0.5921 0.1678 0.5835; 0.6754 0.1512 0.3217; 0.5725 0.1548 0.0829; 0.3584 0.8631 0.8774; 0.3802 0.8668 0.6281; 0.3673 0.8599 0.3792; 0.3838 0.8588 0.1267; 0.4339 0.5932 0.8255; 0.3164 0.6000 0.5765; 0.4287 0.5906 0.3008; 0.3143 0.5832 0.0608; 0.3707 0.3616 0.8704; 0.3945 0.3581 0.6237; 0.3581 0.3579 0.3635; 0.3897 0.3553 0.1184; 0.4143 0.1085 0.8411; 0.3287 0.1038 0.5884; 0.4217 0.1022 0.3349; 0.3043 0.0926 0.0784; 0.1095 0.8890 0.8809; 0.1314 0.8959 0.6320; 0.1141 0.8967 0.3807; 0.1352 0.8863 0.1317; 0.1830 0.6630 0.8199; 0.0634 0.6648 0.5755; 0.1833 0.6585 0.3283; 0.0732 0.6423 0.0833; 0.1263 0.4005 0.8662; 0.1357 0.3963 0.6184; 0.1115 0.3962 0.3692; 0.1292 0.3536 0.1159; 0.1464 0.1464 0.8446; 0.0830 0.1570 0.5777; 0.1641 0.1523 0.3180"}}, "notes_on_the_results": {"doubts": ["Of two searches for the stress-free polar phase, before any neutral vacancy was added, the less distorted cell was kept, which lay 20% of the way to another phase or variant. The other, at 28%, was 5 meV per formula unit lower in r²SCAN+rVV10.", "In the tetragonal phase our DFT code warned of lower_energy_magnetic_state.", "In LDA the monoclinic phase's gap is under 0.6 eV, where a functional's error in the gap can weigh heavily on the responses."]}, "run_times": ["one phase's search with PET-MAD, and its r²SCAN+rVV10 relaxations in our DFT code, 6 runs (93 atoms): 2,122 to 8,082 s each on 8 vCPUs (AMD EPYC).", "r²SCAN+rVV10 relaxations and responses to fields and strains, for 3 phases, in our DFT code (93 atoms): 395 s on one H200.", "the phases relaxed again in r²SCAN, in our DFT code, with steps from PET-MAD (93 atoms): 402 s on 8 vCPUs (AMD EPYC).", "r²SCAN relaxations and responses to fields and strains, for 3 phases, in our DFT code (93 atoms): 251 s on one H200.", "the phases relaxed again in PBEsol, in our DFT code, with steps from PET-MAD (93 atoms): 288 s on 8 vCPUs (AMD EPYC).", "PBEsol relaxations and responses to fields and strains, for 3 phases, in our DFT code (93 atoms): 139 s on one H200.", "the phases relaxed again in LDA, in our DFT code, with steps from PET-MAD (93 atoms): 329 s on 8 vCPUs (AMD EPYC).", "LDA relaxations and responses to fields and strains, for 3 phases, in our DFT code (93 atoms): 132 s on one H200.", "HSE06 relaxations and responses to fields and strains, for 3 phases, in our DFT code (93 atoms): 721 s on one H200."]}